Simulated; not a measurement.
{"formula": "Fe3Co", "space_group": "R-3m", "property": "electric field gradients and quadrupole couplings", "method": {"name": "r²SCAN", "program": "dft", "known_error": "In our tests on 74 crystals, none a known magnet or with a U, 83 quadrupole couplings lay typically 10% from the measured ones, but small ones can be far off, and in four salts with nearly degenerate d orbitals Fe's Mössbauer splittings were mostly 1.6 to 3 times too large."}, "notes": ["The gradients are for atoms at rest. Vzz is the tensor's principal value of largest size. A coupling is the size of eQVzz/h, for the isotope's tabulated quadrupole moment Q (Stone, IAEA, INDC(NDS)-0833, 2021).", "The gradients are those of the magnetic state, whose order, uneven filling of the orbitals or slight distortion can give a site a gradient or an asymmetry that the structure's symmetry forbids. Where it makes a site's atoms differ, the largest is given. An NQR line leaves out the hyperfine field of that order, which would split it.", "The remaining notes are on the crystal's structure and ground state.", "r²SCAN puts the magnetic metals Cr, Fe and Co too low in energy beside many of their compounds, so one that has been made can seem unstable, most of all where that element is among its competing phases.", "r²SCAN can give a metal moments that are too large, or that the real one lacks, and can choose the wrong order."], "caution": "Some of these results are doubtful; see the notes after them.", "values": {"sites": {"Fe": {"Vzz_1e21_V_per_m2": 2.09, "asymmetry": 0.79}, "Co": {"Vzz_1e21_V_per_m2": 2.44, "asymmetry": 0.0, "Vzz_axis": "along c (towards a neighbouring Co)", "isotope": "59Co", "quadrupole_coupling_size_MHz": 24.8, "highest_NQR_line_MHz": 5.31}}}, "structure": {"cell": {"a": 8.02, "c": 2.472}, "sites": [["Fe", "9d", 0.5, 0, 0.5], ["Co", "3b", 0, 0, 0.5]], "relaxed_in": "r²SCAN", "starting_structure": "a calculated one from the Alexandria database"}, "ground_state": {"method": "r²SCAN", "program": "dft", "energy_above_hull_meV_per_atom": 29, "magnetic_order": "ferromagnetic"}, "notes_on_the_results": {"notes": ["By Löwdin's projections, Co's d orbitals hold 7.74 electrons, and dxy + dx²−y² − (dxz + dyz)/2 − dz² is +0.08, with z along the axis of Vzz. These counts move charge from anions to cations, so they compare only between sites with like neighbours, and to about 0.03 electron. A positive imbalance makes Vzz more positive, but uneven p orbitals, which aren't counted, often outweigh it.", "At Fe, a coarser mesh of k-points may change the gradient by up to a quarter, or by 0.04 × 10²¹ V/m² where it is small.", "The remaining notes are on the crystal's structure and ground state.", "Another structure of this formula, one from the Materials Project in space group P4/mmm, lies 23 meV per atom below the crystal."]}, "run_times": {"this_property": ["r²SCAN single point with electric field gradients, 2 runs (4 atoms, spin-polarised): 42 s (8,000 k-points) and 94 s (24,334 k-points) on 16 vCPUs (AMD EPYC).", "r²SCAN single point (4 atoms, 5,488 k-points, spin-polarised): 36 s on 16 vCPUs (AMD EPYC).", "Together these used 46 vCPU-minutes."]}}